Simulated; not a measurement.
{"fragment": "P", "formula": "P", "face": "Mo(321)", "about": "Part of a survey of atoms and small clusters of C, B, Si and P, some with N or O, which a precursor or co-reactant might leave in the thermal atomic layer deposition of Mo on itself. The slab was cut from the crystal at rev-vdW-DF2's lattice (a = 3.149 Å), and is 8.2 Å thick, with its lowest 45% of atoms held. It has narrow (110) terraces, between close-packed steps. In rev-vdW-DF2's tests of this slab with Cl, CO and an adatom, a finer k-mesh than the energies' moved an energy of adsorption by up to 0.02 eV (0.9%), a wider cell (where the site was the same) by 0.010 eV (0.5%), and more held layers by 0.007 eV (0.4%), where the percentages are of those energies' mean size.", "method": "Plane-wave PAW DFT. rev-vdW-DF2 made the structures and vibrations, from starts that learned potentials proposed, and r²SCAN+rVV10, optB88-vdW and RPBE are single points on those structures. optB88-vdW is close kin to rev-vdW-DF2, so their agreement shows little, and RPBE has no dispersion, so it binds large fragments too weakly. A star marks what is adsorbed. Each fragment is alone in its cell on a clean face, where a film that grows is crowded and rough. Energies are electronic, with no zero-point energy unless they say so. The slab is Mo66, with its lowest 30 atoms held, in a cell of 1.11 nm² by 22.5 Å, with a dipole correction. Its k-mesh is 2×2 shifted for structures and 3×3 for energies, which are extrapolated from a Gaussian smearing of 0.2 eV. Each energy had a search for lower electronic states. rev-vdW-DF2's also tested for a magnet, and the other methods have spin only where it found one. Free molecules and solids were relaxed in rev-vdW-DF2 too, in cells and meshes of their own, and each method has one cutoff for them and the slab. Atoms count as bonded within 1.22 times the sum of their covalent radii plus 0.1 Å, and hollows of different stacking aren't told apart. Wavenumbers are with the slab held still, so by the reduced mass the stretch of a bond to one of its atoms is too low, by up to about half where that atom is much the lighter.", "search": "The learned potential PET-MAD relaxed 32 starts, which were made by docking it at random sites. Another learned potential relaxed 48 more starts. DFT relaxed 2 of the proposed structures.", "known_errors": ["Against 9 binding energies of H, O and small molecules on Ru, Rh and Ir, derived from measurements, the mean absolute error was 0.33 eV (29% of the mean size) in rev-vdW-DF2, 0.49 (43%) in r²SCAN+rVV10, 0.33 (29%) in optB88-vdW and 0.29 (25%) in RPBE. In rev-vdW-DF2, all of them were too strong. RPBE's error is mostly that of NH₃ and two alkanes, which it binds too weakly or not at all. In rev-vdW-DF2, 7 differences between them of over 0.2 eV (0.61 on average) were 25% off, and 100% had the right sign. So rev-vdW-DF2 missed our pass mark (0.2 eV and 25%, with differences under 50% off and 85% right in sign). Trends between faces are barely tested. No measured case had a halogen, a precursor or a large ligand, or was on Mo or a compound.", "No measured case had B, Si, P, a bare cluster or a C–C scission, and the error in an energy of formation grows with each atom.", "A random 75 early fragments were searched again, about three times as hard and from another seed. In rev-vdW-DF2 that found a state over 0.1 eV lower (3% of a mean formation energy) in 6 of them, by at most 0.8 eV. The larger ones among them had had about 50 to 65 starts on PET-MAD, where later ones have 112."], "formation_energy_eV": {"reaction": "PH3(g) → P* + 1.5 H2(g)", "rev-vdW-DF2": -2.69, "r²SCAN+rVV10": -2.86, "optB88-vdW": -2.58, "RPBE": -2.27, "range": "0.59 eV, 23% of their mean size (0.28 eV without RPBE)", "signs": "agree"}, "in_rev-vdW-DF2": {"bonded": "P to 4 Mo", "bonds_to_the_slab_Å": {"P1–Mo(s)": [2.47, 2.48, 2.52, 2.64]}, "bader_charge_e": -0.8, "work_function_eV": {"clean": 4.45, "with_it": 4.54}, "d_band_centre_of_the_bonded_atoms_when_clean_eV": -0.2, "largest_move_of_a_slab_atom_Å": 0.11, "wavenumbers_cm-1": "154 252 292", "poses_and_their_eV_above_it_on_the_structures_mesh": [["P to 4 Mo", 0.0], ["P to 4 Mo", 0.57]], "structure_Å": "P1 0.00 0.00 0.60; Mo(s) -1.14 0.48 -1.55; Mo(s) 0.93 -1.42 -1.42; Mo(s) 1.85 1.01 -0.68; Mo(s) -1.09 -2.20 0.02"}, "run_times": ["a search for a fragment's poses with the learned potential PET-MAD (67 atoms): 58 s on 16 vCPUs (Intel Xeon).", "relaxations with a learned potential, and not DFT (67 atoms): 4 s on one shared H100.", "rev-vdW-DF2 relaxation of a slab, 3 runs (66 to 67 atoms): 29 to 72 s each on 16 vCPUs (AMD EPYC, Intel Xeon).", "rev-vdW-DF2 single point on a slab, with a search for lower electronic states, 3 runs (66 to 67 atoms): 15 to 265 s each on 16 vCPUs (AMD EPYC).", "r²SCAN+rVV10 single point on a slab, with a search for lower electronic states, 2 runs (66 to 67 atoms): 109 to 172 s each on 16 vCPUs (AMD EPYC).", "optB88-vdW single point on a slab, with a search for lower electronic states, 2 runs (66 to 67 atoms): 31 to 94 s each on 16 vCPUs (AMD EPYC, Intel Xeon).", "RPBE single point on a slab, with a search for lower electronic states, 2 runs (66 to 67 atoms): 29 to 40 s each on 16 vCPUs (AMD EPYC).", "rev-vdW-DF2 force constants of an adsorbate by finite differences in the DFT code (67 atoms): 70 s on 16 vCPUs (AMD EPYC)."]}